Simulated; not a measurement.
{"formula": "PuTe", "space_group": "Fm-3m", "property": "Bader charges", "method": {"name": "r²SCAN+rVV10, with Bader's analysis of the density", "program": "our DFT code", "known_error": "In our tests on over 100 crystals, our DFT code's and VASP's mean charges of an element differed by 0.01 e in the median, and by about 0.3 e at most, in perchlorates, where our DFT code's match a calculation with all the electrons."}, "notes": ["A Bader charge is not an oxidation state: in a salt it's usually smaller, and in an alloy it also counts how the atoms share the space.", "Our own script averages the atoms' charges, and gives any maximum of the density on a bond between two like atoms of a non-metal or metalloid to those atoms.", "Electrons between the atoms, as in an electride, count as an atom's unless the density has a maximum there.", "The values leave out spin–orbit coupling.", "The remaining notes are on the crystal's structure and ground state.", "A partly filled 5f shell has several states in r²SCAN, and a calculation can end in one that is up to 0.1 eV per atom above the lowest, with another gap and another ranking of the magnetic orders. In our tests, r²SCAN's volumes for metals with moments on plutonium ran from 6% too small to 10% too large.", "The ground state's moments on plutonium are the spins alone, without the orbital moments that spin–orbit coupling brings. The real moments on plutonium, and their order, may be quite different, and in many such metals they vanish.", "DFT can miss strong correlation in the 5f bands of plutonium, so the real states at the Fermi level may be quite different.", "r²SCAN+rVV10 can give a metal moments that are too large, or that the real one lacks, and can choose the wrong order."], "caution": "The crystal's structure or ground state is in some doubt; see the notes after the results.", "structure": {"cell": {"a": 6.293}, "sites": [["Pu", "4a", 0, 0, 0], ["Te", "4b", 0.5, 0.5, 0.5]], "relaxed_in": "r²SCAN+rVV10", "starting_structure": "a measured one from the Crystallography Open Database"}, "values": {"mean_charges_e": {"Pu": 1.34, "Te": -1.34}, "mean_basin_volumes_Å3": {"Pu": 23.9, "Te": 38.4}}, "ground_state": {"method": "r²SCAN+rVV10", "program": "our DFT code", "energy_above_hull_meV_per_atom": 0, "magnetic_order": "antiferromagnetic"}, "notes_on_the_results": {"notes": ["The remaining notes are on the crystal's structure and ground state.", "Its volume ends 7% larger than in the measured structure from which it began, which is beyond the usual error.", "A distortion to a lower symmetry strains the crystal by up to 2.8%, which is averaged out in the structure that is given."]}, "run_times": {"this_property": ["Our DFT code, r²SCAN+rVV10 single point with Bader charges (4 atoms, 1,800 k-points, spin-polarised): 62 s on 16 vCPUs (AMD EPYC)."]}}